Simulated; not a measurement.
{"formula": "BaPdGeSi2", "space_group": "I4mm", "property": "optical response and colour of a metal", "method": {"name": "r²SCAN", "program": "dft", "known_error": "In our tests on 21 metals, its reflectance near 633 nm missed the measured one by 4 percentage points in the median, but by 19 to 28 in copper, TiN and AuAl₂, and in an earlier test by 38 in VN."}, "notes": ["The spectrum is that of independent particles, without local fields or spin–orbit coupling. The free electrons' damping isn't calculated, but taken as 0.1 eV. The transitions between bands are smeared by 0.1 eV, and their lifetimes, which would smooth peaks and dips, are left out.", "A reflectance is a flat surface's at normal incidence, and the colour is that of its mirror reflection in daylight. They and ε are means over polarisations. The film is free-standing and has that mean ε, and the sunlight is AM1.5G. The sphere is far smaller than the wavelength, and a value for a range is a mean over photon energy. The dip is the lowest clear local minimum from 390 to 750 nm, and its place is only rough.", "The lowest plasmon is taken as the first energy at which ε₁ rises through zero with an ε₂ under 2, or under 5 if that zero is sharp. The strongest peak of energy loss can lie far higher. Over 8 eV ε₁ often grazes zero, so the plasmon can be many eV wide, and another zero could have counted. Its energy hasn't been tested against measurement."], "values": {"unscreened_plasma_energy_of_free_electrons_eV": 4.9, "least_unscreened_plasma_energy_over_polarisations_eV": 3.52, "polarisation_of_plasmon_and_onset": "across c", "lowest_plasmon_eV": 12.6, "interband_onset_eV": null, "reflectance_percent": {"450 nm": 51, "550 nm": 47, "633 nm": 46, "650 nm": 46}, "permittivity_at_633_nm": {"ε1": 2.5, "ε2": 13}, "dip_in_reflectance": {"wavelength_nm": 600, "reflectance_percent": 45}, "interband_ε2": {"0.5 eV": 71, "0.75 eV": 36, "1 eV": 37, "1.25 eV": 18, "1.5 eV": 12, "2 eV": 13, "3 eV": 16, "5 eV": 7.6}, "colour_CIELAB": {"L*": 74, "a*": 0, "b*": -4, "C*": 4}, "sunlight_absorbed_by_an_opaque_piece_percent": 42, "daylight_through_a_10_nm_film_percent": 29, "width_of_hyperbolic_range_eV": 0.0, "absorption_of_a_small_sphere_in_water_um2_per_um3": {"400 to 700 nm": 14, "700 to 1350 nm": 6.2}, "mean_interband_ε2_from_800_to_2500_nm": 31}, "structure": {"cell": {"a": 4.454, "c": 10.417}, "sites": [["Ba", "2a", 0, 0, 0], ["Pd", "2a", 0, 0, 0.3463], ["Ge", "2a", 0, 0, 0.6101], ["Si", "4b", 0, 0.5, 0.2468]], "relaxed_in": "r²SCAN", "starting_structure": "a calculated one from the Open Quantum Materials Database"}, "ground_state": {"method": "r²SCAN", "program": "dft", "energy_above_hull_meV_per_atom": 54, "magnetic_order": "none"}, "notes_on_the_results": {"notes": ["The free electrons' plasma energy is 4.90 eV (5.5 across c and 3.5 along c). The plasmon is given for light polarised across c, where the crystal conducts best. That polarisation's ε₁ first rises through zero at 2.02 eV, but with an ε₂ of 15 that is too damped to count as a plasmon. The lowest zero that is sharp, or has little loss, is the plasmon at 12.60 eV.", "Up to 8 eV, the mean ε₂ of the transitions between bands has local peaks of 74 at 0.4 eV and 17 at 2.8 eV. For light polarised across c, the ε₂ of the transitions between bands is already over 1 at 0.3 eV, the lowest energy that is looked at, so no onset is given. A clear window, in which it stays under 1 just above the plasmon, is looked for only where the plasmon lies under 5 eV.", "At 633 nm, by axis, ε is −0.62 + 14i across c and 8.9 + 12i along c. Depending on the polarisation, it reflects 49% across c and 39% along c, a contrast of 10 points.", "The absorption of a small sphere of it in water has no strong, clear peak between 0.5 and 5 eV, but rises to 70 μm² per μm³ by 5 eV. The sphere's plasmon needs ε₁ near −3.5 and a small ε₂.", "From 2.32 eV to 3.65 eV, ε₁ is negative for one polarisation and positive for another, and that is the widest of several such stretches. But to count as hyperbolic it has to be larger in size than ε₂ in both, and no such range is 0.05 eV wide. Within that stretch it comes nearest at 2.95 eV, where ε is −5.3 + 17i across c and 4.9 + 16i along c."]}, "run_times": {"this_property": ["r²SCAN single point with independent-particle optics (5 atoms, 600 k-points, 67 bands, k·p interpolation between the k-points): 48 s on 4 vCPUs (AMD EPYC)."]}}